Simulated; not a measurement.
{"capacitor": "A film of polar (Pca2₁) Hf₀.₅Zr₀.₅O₂ (001), 6 cation planes thick, at the polar bulk's lattice, between W(110) electrodes", "model": "It's a periodic stack at 0 K, which starts as one domain with abrupt, coherent interfaces, though the search may move their outermost anions. One slab of the electrode joins the film's top to the next image's bottom, which shorts the capacitor. The cell's area is 79.2 Å², each plane has 6 of the film's cations, and the electrodes are strained onto it. The alloy is one ordered arrangement, with the same composition in every layer, so its gap can differ from a random alloy's. Unless a change is named, the film starts stoichiometric, with each face ending in half of a plane of O, one for each outermost cation. Polarisation is counted from the cubic fluorite's, with every O kept between its two planes of cations.", "method": "Plane-wave PAW DFT in VASP 6.6.1 at 520 eV, with 2 irreducible k-points, Gaussian smearing of 0.15 eV and no spin. For each face the learned potential PET-MAD proposed structures, from a basin-hopping search of the registry and the outermost atoms' places, at one orientation of the electrode. Where it found several low ones, they were ranked by three DFT steps each, in a film of 6 cation planes whose middle was held as in the bulk. The whole stack's atoms and its third cell vector were then relaxed in r²SCAN+rVV10, with PET-MAD proposing the steps. Every other method is a single point on that structure. A barrier is the distance from the Fermi level to the film's band edge, extrapolated to its outermost cations along the straight line of the electrostatic potential at its middle's atoms, whose slope is the field. In a polar (001) fluorite that line is fitted with a tail from each face, which falls to 31% a plane, so its field is the one that the middle would have without the faces' distortions. r²SCAN+rVV10's edges are those of a crystal that repeats the film's middle, on a Γ-centred mesh and without spin–orbit coupling. Each other method's edges are those, moved by its difference from r²SCAN+rVV10 in the bulk. r²SCAN+rVV10, PBEsol, LDA and RPBE, whose gaps are too small, are each self-consistent in the whole stack. The values with HSE06's edges keep r²SCAN+rVV10's potential and Fermi level in the stack. The polarisation is the Berry phase of the crystal that repeats the middle, and the displacement field adds the electrons' response to the film's field, by PBEsol's optical permittivity. A layer's offset is null where it lacks a fifth or more of the bulk's anions. A contact is a pair within 1.2 times the sum of its covalent radii, and isn't a bond where anions lie between two metals.", "known_errors": "These ideal interfaces miss our marks against measured ones, which are rough, oxidised and full of defects. Our 52 barriers with HSE06's edges are a mean of 0.6 eV (28%) off, counting three that we couldn't calculate as wholly wrong, and their changes between electrodes 0.47 eV (94%), with 71% of signs right. In GaN the Fermi level always came out too near the valence band, by up to 1.2 eV. In our own tests, HSE06 in the whole stack differed from its edges alone by a mean of 0.15 eV, and by up to 0.7 (25%). An electrode twice as thick moved two stacks' barriers by up to 0.07 eV (3%), and Quantum ESPRESSO matched VASP's PBEsol barriers to a mean of 0.01 eV (under 1%). The barriers' changes on switching also miss our mark. Eight are a mean of 0.7 eV (130%) from measured ones, which is worse than guessing no change. SrRuO₃'s screening length on BaTiO₃ is 2.1 and 3.4 times two measured ones. An electrode twice as thick moved two stacks' changes by 0.05 eV (14 and 10%). Faces of nearly the same energy can have very different barriers, and the search can miss a lower one. Between HfO₂, Hf₀.₅Zr₀.₅O₂ and ZrO₂ on one electrode, beyond the usual shift between those films, 30% of the barriers differed by over 0.25 eV (14% of their mean), and the worst by 2.5 eV, which can reverse the change on switching. So such a difference may come from the face that was found, and not from the film or electrode.", "numerical_checks": "The relaxation took 6 DFT points, and left a largest force of 0.027 eV/Å. A single point with spin ended with no moment over 0.05 µB.", "doubts": ["Some of these results are doubtful; see the notes after them."], "the_film's_bulk": {"lattice": "stress-free", "atoms_in_its_cell": 12, "that_cell's_r²SCAN+rVV10_edges_A": [5.245, 5.035, 5.057], "angles_deg": [90.0, 90.0, 90.0], "gaps_eV": {"r²SCAN+rVV10": 4.59, "PBEsol": 4.03, "LDA": 3.97, "RPBE": 4.14, "TASK": 5.33, "HSE06": 5.75}, "the_polar_phase's_r²SCAN+rVV10_polarisation_across_the_film_uC_per_cm2": 54.7, "its_PBEsol_optical_permittivity": 5.22}, "the_electrodes": {"crystal": "bcc W", "face": "W(110)", "r²SCAN+rVV10_bulk_a_b_c_A": [3.153, 3.153, 3.153], "principal_strains_to_fit_the_film_percent": [2.1, 0.3], "atomic_planes": 5, "atoms_in_its_first_plane": {"W": 11}}, "polarised_upwards": {"outcome": "It stays polar, with 108% of the bulk's polarisation across its middle.", "between_the_outermost_cation_planes_A": 12.55, "r²SCAN+rVV10_in_the_middle": {"upward_polarisation_of_its_structure_at_no_field_uC_per_cm2": 59.2, "strain_across_the_film_percent": -0.5}, "r²SCAN+rVV10_cation_planes_from_the_bottom": {"height_A": [0.0, 2.5, 5.03, 7.55, 10.06, 12.55], "cations'_offset_above_their_layer's_anions_A": [null, 0.3, 0.31, 0.32, 0.32, null], "that_offset_in_the_bulk_A": [0.29, 0.29, 0.29, 0.29, 0.29, 0.29], "states_at_the_Fermi_level_per_eV_and_cation": [0.097, 0.005, 0.00032, 0.00064, 0.0085, 0.22], "cations'_mean_Bader_charge_e": [2.45, 2.67, 2.67, 2.67, 2.66, 2.28]}, "r²SCAN+rVV10_interfaces": {"bottom": {"outermost_cations_to_the_electrode's_first_plane_A": 2.81, "that_plane's_buckling_A": 0.22, "outermost_non-metals'_heights_beyond_those_cations_A": {"O": [1.15, 1.22, 1.23, 1.39, 1.39, 1.49]}, "contacts_from_the_film_to_the_electrode": [{"pair": "O–W", "per_nm2": 18.9, "shortest_and_mean_A": [2.06, 2.17]}, {"pair": "Zr–W", "per_nm2": 13.9, "shortest_and_mean_A": [2.95, 3.42]}, {"pair": "Hf–W", "per_nm2": 15.1, "shortest_and_mean_A": [2.96, 3.52]}], "Bader_charge_of_the_electrode's_nearer_half_e_per_nm2": 3.3, "outermost_non-metals'_mean_Bader_charges_e": {"O": -1.25}, "search": "PET-MAD relaxed 192 structures, and DFT tried 4. In J/m² over the chosen one they had 0.00, 0.04, 0.20, 0.16 in r²SCAN+rVV10, roughly, and 0.00, 0.04, 0.13, 0.14 on PET-MAD."}, "top": {"outermost_cations_to_the_electrode's_first_plane_A": 2.55, "that_plane's_buckling_A": 0.32, "outermost_non-metals'_heights_beyond_those_cations_A": {"O": [0.3, 0.34, 0.42, 0.44, 0.51, 0.89]}, "contacts_from_the_film_to_the_electrode": [{"pair": "O–W", "per_nm2": 8.8, "shortest_and_mean_A": [2.02, 2.09]}, {"pair": "Zr–W", "per_nm2": 15.1, "shortest_and_mean_A": [2.81, 3.25]}, {"pair": "Hf–W", "per_nm2": 15.1, "shortest_and_mean_A": [2.84, 3.29]}], "Bader_charge_of_the_electrode's_nearer_half_e_per_nm2": -0.09, "outermost_non-metals'_mean_Bader_charges_e": {"O": -1.26}, "search": "PET-MAD relaxed 192 structures, and DFT tried 4. In J/m² over the chosen one they had 0.00, 0.08, 0.11, 0.12 in r²SCAN+rVV10, roughly, and 0.00, 0.07, 0.09, 0.11 on PET-MAD."}}, "r²SCAN+rVV10_structure": {"formula": "O72Hf18Zr18W55", "cell_A": [[5.245, 0.0, 0.0], [0.005, 15.105, 0.0], [-0.355, 3.619, 26.696]], "only_these_atoms_are_printed": "those from 0.7 Å inside the outermost cations' planes to 3.7 Å outside", "atoms_x_y_z_A": "W 3.41 3.06 -2.92; W 0.65 4.58 -2.92; W 2.11 11.35 -2.92; W 3.89 0.49 -2.86; W 4.95 10.05 -2.86; W 0.98 1.78 -2.75; W 1.53 14.26 -2.75; W 2.46 8.53 -2.75; W 2.99 5.83 -2.73; W 0.03 7.14 -2.72; W 4.40 12.68 -2.70; O 1.36 9.99 -1.49; O 4.20 8.73 -1.39; O 3.36 14.20 -1.39; O 0.67 3.36 -1.23; O 3.28 4.24 -1.22; O 0.58 13.38 -1.15; Hf 5.03 4.92 -0.04; Zr 2.42 12.66 -0.04; Zr 2.40 2.61 -0.03; Hf 5.06 15.05 -0.01; Zr 2.52 7.55 0.03; Hf 5.10 10.02 0.10; O 0.75 6.62 0.61; O 3.37 0.94 0.66; O 3.38 10.99 0.66; Hf 0.03 7.53 12.50; Zr 2.76 10.16 12.52; Zr 2.70 4.95 12.54; Hf 0.17 12.71 12.54; Hf 0.12 2.65 12.55; Zr 2.82 14.85 12.63; O 2.13 12.09 12.85; O 4.74 10.83 12.89; O 0.77 5.70 12.96; O 3.35 6.83 12.98; O 4.13 1.19 13.05; O 1.48 1.28 13.44; W 2.14 12.31 14.95; W 0.74 5.38 14.96; W 4.90 10.83 14.96; W 3.22 6.84 15.00; W 1.34 2.68 15.11; W 4.07 1.29 15.11; W 1.55 15.02 15.13; W 3.67 4.03 15.14; W 4.46 13.64 15.14; W 2.59 9.53 15.27; W 0.27 8.18 15.27"}}, "notes_on_the_results": {"doubts": ["The film is too thin to have a bulk-like middle, so no barrier or field is given, and its polarisation is rough."]}, "run_times": ["r²SCAN+rVV10 relaxation of the film's bulk crystal in VASP (12 atoms): 974 s on 32 vCPUs (AMD EPYC).", "r²SCAN+rVV10, PBEsol, LDA, RPBE, TASK band edges of the film's bulk crystal in VASP (12 atoms): 110 s on 32 vCPUs (AMD EPYC).", "HSE06 band edges of the film's bulk crystal in VASP (12 atoms): 2,856 s on 32 vCPUs (AMD EPYC).", "r²SCAN+rVV10 Berry phases and PBEsol optical permittivity of the film's bulk crystal in VASP (12 atoms): 1,084 s on 32 vCPUs (AMD EPYC).", "r²SCAN+rVV10 relaxation of an electrode's bulk crystal in VASP (2 atoms): 181 s on 16 vCPUs (AMD EPYC).", "search for an interface's structure with the learned potential PET-MAD, 2 runs (127 atoms): 578 to 656 s each on 32 vCPUs (Intel Xeon).", "first relaxation of a capacitor with the learned potential PET-MAD, 7 runs (163 atoms): 20 to 67 s each on 8 vCPUs (AMD EPYC).", "r²SCAN+rVV10 relaxation of a capacitor in VASP, with steps from PET-MAD, 8 runs (163 atoms): 1,349 to 2,429 s each on 32 vCPUs (AMD EPYC, Intel Xeon).", "r²SCAN+rVV10 single point of a capacitor in VASP, with Bader charges by critic2 (163 atoms): 1,057 s on 32 vCPUs (AMD EPYC).", "PBEsol, LDA, RPBE single points of a capacitor in VASP (163 atoms): 1,149 s on 32 vCPUs (AMD EPYC).", "PBEsol single point of a capacitor in VASP (163 atoms): 873 s on 32 vCPUs (AMD EPYC).", "r²SCAN+rVV10 single point of a capacitor with spin in VASP (163 atoms): 2,835 s on 32 vCPUs (AMD EPYC).", "TASK single point of a capacitor in VASP (163 atoms): 1,300 s on 32 vCPUs (Intel Xeon).", "r²SCAN+rVV10 band edges and Berry phase of a crystal that repeats the film's middle in VASP (12 atoms): 112 s on 32 vCPUs (AMD EPYC)."]}